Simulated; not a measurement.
{"formula": "LaYIr2Ga4", "space_group": "Amm2", "property": "relaxed structure and formation energy", "method": {"name": "r²SCAN", "program": "dft", "known_error": "On alloys and other crystals with few anions or none in our tests, it missed measured formation enthalpies by 0.05 eV per atom and volumes by 1.5% on average. Its competing phases and elements may have used any of our builds. Put on one zero, their energies agreed within 0.13 meV per atom in nine of ten, but about one magnetic run in fifty ended in another state."}, "notes": ["A learned potential took the relaxation's first steps, and DFT finished it. No distortion of lower symmetry was looked for, except any that an order of spins or orbitals brings, so the crystal may be unstable against one.", "The values with spin–orbit coupling rest on a further run, with no atom moved. All the others leave it out.", "The hull is built from a list of measured and predicted phases of these elements, in the same method. Most of those were relaxed by a learned potential and then loosely by DFT, which in a few left the potential's cell as it was.", "In our tests the cohesive energies of 22 transition metals missed by 0.4 eV per atom on average, and a compound carries its elements' errors in proportion.", "The states at the Fermi level are averaged over about 0.1 eV.", "A label such as Ir1 counts that element's sites, in the structure's order.", "The formation energy is relative to double hcp La, hcp Y (ferromagnetic in r²SCAN, unlike the real metal; the moments lower that metal by about 40 meV per Y atom), fcc Ir and α-Ga.", "Our list of phases has no other structure of this formula, so none was compared."], "caution": "Some of these results are doubtful; see the notes after them.", "values": {"formation_energy_eV_per_atom": -0.79, "energy_above_hull_meV_per_atom": 63, "cohesive_energy_eV_per_atom": 5.0, "band_gap_eV": 0.0, "states_at_fermi_level_per_eV_per_atom": 0.65, "unenhanced_sommerfeld_coefficient_mJ_per_K2_per_mol_of_atoms": 1.52, "density_g_per_cm3": 9.56, "volume_Å3_per_atom": 19.35, "magnetic_order": "none", "formation_energy_with_spin_orbit_eV_per_atom": -0.787, "band_gap_with_spin_orbit_eV": 0.0, "states_at_fermi_level_with_spin_orbit_per_eV_per_atom": 0.6, "dimensions_of_bonding": 3, "is_polar": true, "nearest_neighbours_Å": {"Ir–Ga": 2.56, "La–Ir": 2.86, "Y–Ir": 2.92}, "neighbours": {"La": "3 Ir (1 at 2.86 and 2 at 3.12 Å), 10 Ga (4 at 3.16, 2 at 3.21 and 4 at 3.42 Å) and 2 Y at 3.84 Å [2 more Ir at 3.81 Å]", "Y": "3 Ir (1 at 2.92 and 2 at 3.08 Å), 10 Ga (4 at 3.09, 2 at 3.15 and 4 at 3.40 Å) and 2 La at 3.84 Å [2 more Ir at 3.79 Å]", "Ir1": "6 Ga (4 at 2.62 and 2 at 2.66 Å) and 3 La (1 at 2.86 and 2 at 3.12 Å)", "Ir2": "6 Ga (2 at 2.56 and 4 at 2.58 Å) and 3 Y (1 at 2.92 and 2 at 3.08 Å)", "Ga1": "3 Ir (1 at 2.56 and 2 at 2.62 Å), 4 Ga (1 at 2.85, 2 at 3.07 and 1 at 3.17 Å), 2 Y at 3.09 Å and 3 La (1 at 3.21 and 2 at 3.42 Å)", "Ga2": "3 Ir (2 at 2.58 and 1 at 2.66 Å), 4 Ga (1 at 2.67, 2 at 3.07 and 1 at 3.17 Å), 3 Y (1 at 3.15 and 2 at 3.40 Å) and 2 La at 3.16 Å"}, "lowest_mixture_of_other_formulas": [{"formula": "La2Ir3Ga5", "space_group": "Ibam", "share_of_atoms": 0.312, "formation_energy_eV_per_atom": -0.831, "structure_is_from": "Alexandria"}, {"formula": "Y2Ir3Ga5", "space_group": "Ibam", "share_of_atoms": 0.312, "formation_energy_eV_per_atom": -0.843, "structure_is_from": "Alexandria"}, {"formula": "LaGa2", "space_group": "P6/mmm", "share_of_atoms": 0.188, "formation_energy_eV_per_atom": -0.819, "structure_is_from": "the Materials Project"}, {"formula": "YIrGa", "space_group": "Pnma", "share_of_atoms": 0.188, "formation_energy_eV_per_atom": -0.944, "structure_is_from": "the Materials Project"}], "energy_above_that_mixture_meV_per_atom": 63}, "structure": {"cell": {"a": 7.071, "b": 4.247, "c": 10.308}, "sites": [["La", "2a", 0, 0, 0], ["Y", "2b", 0.5, 0, 0.1449], ["Ir", "2a", 0, 0, 0.2777], ["Ir", "2b", 0.5, 0, 0.8612], ["Ga", "4c", 0.2012, 0, 0.7204], ["Ga", "4c", 0.3114, 0, 0.4221]], "relaxed_in": "r²SCAN", "before_relaxation": {"source": "a calculated one from the Open Quantum Materials Database", "space_group": "Amm2", "cell": {"a": 7.207, "b": 4.252, "c": 10.268}, "sites": [["La", "2a", 0, 0, 0], ["Y", "2b", 0.5, 0, 0.1437], ["Ir", "2a", 0, 0, 0.2796], ["Ir", "2b", 0.5, 0, 0.8595], ["Ga", "4c", 0.2023, 0, 0.7184], ["Ga", "4c", 0.3098, 0, 0.4237]]}}, "notes_on_the_results": {"notes": ["In a separate calculation of its elastic constants at 0 K, a strain lowered the structure's energy, so it came out mechanically unstable. These values are for it undistorted.", "No lower state came from starting with parallel spins."]}, "run_times": {"relaxation_and_ground_state": ["The learned potential PET-MAD, first guess at the structure, which DFT may not use (8 atoms): 11 s on 4 vCPUs (AMD EPYC).", "r²SCAN single point, 5 runs (8 atoms): from 14 s (240 k-points, light settings) to 34 s (576 k-points) on 4 vCPUs (AMD EPYC), summing to 2.0 min.", "r²SCAN relaxation, 2 runs (8 atoms): 16 s (240 k-points, 7 steps) and 22 s (576 k-points, 5 steps) on 16 vCPUs (AMD EPYC).", "r²SCAN single point with band energies (8 atoms, 288 k-points, bands at 244 k-points): 17 s on 16 vCPUs (AMD EPYC).", "r²SCAN single point with density of states (8 atoms, 108 k-points, 864-point k-mesh for the density of states): 27 s on 4 vCPUs (AMD EPYC).", "r²SCAN+SOC single point with density of states (8 atoms, 108 k-points, 864-point k-mesh for the density of states): 35 s on 16 vCPUs (AMD EPYC).", "Together these used 34 vCPU-minutes."]}}